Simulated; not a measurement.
{"formula": "Sr2TiMoO6", "space_group": "Pmmm", "property": "magnetic ground state among collinear orders", "method": {"name": "r²SCAN+U (U = 1.4 eV on Ti and 2.7 eV on Mo)", "program": "dft", "known_error": "On oxides and halides with a U in our tests, it told rightly whether a magnet has a net moment or is an antiferromagnet in 158 of 184, missed measured ordered moments by 0.3 μB on average, and gave an order to 10 of 11 that really have none. Its competing phases and elements may have used any of our builds. Put on one zero, their energies agreed within 0.13 meV per atom in nine of ten, but about one magnetic run in fifty ended in another state."}, "notes": ["The moments are spins alone, and a site's is that within a sphere whose radius is about 0.4 of its atom's shortest bond. That holds only a third to three quarters of a 4d or 5d ion's spin.", "A label such as O4 counts that element's sites, in the structure's order.", "With a U, an order of the d orbitals can distort a crystal far more than it really does."], "caution": "Some of these results are doubtful; see the notes after them.", "structure": {"cell": {"a": 3.909, "b": 3.989, "c": 7.965}, "sites": [["Sr", "2q", 0, 0, 0.2404], ["Ti", "1f", 0.5, 0.5, 0], ["Mo", "1h", 0.5, 0.5, 0.5], ["O", "1b", 0.5, 0, 0], ["O", "1d", 0.5, 0, 0.5], ["O", "1e", 0, 0.5, 0], ["O", "1g", 0, 0.5, 0.5], ["O", "2t", 0.5, 0.5, 0.2428]], "relaxed_in": "r²SCAN+U (U = 1.4 eV on Ti and 2.7 eV on Mo)", "starting_structure": "a guess, made by putting other elements into another crystal's structure, and relaxing or resizing it with learned potentials"}, "values": {"magnetic_order": "antiferromagnetic", "kind_of_order_is_decided_in_this_method": false, "net_moment_μB_per_formula_unit": 0.0, "site_moments_μB": {"Mo": [1.0, -1.0], "O4": [0.09, -0.09]}, "list_of_orders": [{"order": "spins opposed in half of the Mo–Mo pairs at 3.96 Å and half at 7.96 Å", "energy_meV_per_magnetic_atom": -68}, {"order": "the ground state's order (spins opposed in half of the Mo–Mo pairs at 3.96 Å and all at 7.96 Å)", "energy_meV_per_magnetic_atom": -66}, {"order": "spins opposed in half of the Mo–Mo pairs at 3.96 Å and none at 7.96 Å", "energy_meV_per_magnetic_atom": -64}, {"order": "spins opposed in all of the Mo–Mo pairs at 3.96 Å and none at 7.96 Å", "energy_meV_per_magnetic_atom": -13.0}, {"order": "parallel spins", "energy_meV_per_magnetic_atom": 0}]}, "ground_state": {"method": "r²SCAN+U", "program": "dft", "energy_above_hull_meV_per_atom": 11}, "notes_on_the_results": {"notes": ["By their coarse meshes of k-points, the list's energies can be several meV off.", "The crystal's structure is within 0.1 Å of space group P4/mmm.", "The crystal's relaxation began in space group P4/mmm with 10 atoms in the primitive cell, and didn't keep that symmetry.", "The magnetic order is undecided, since the states that were compared may fill their orbitals differently. The values are for the one that ends lowest. Spins are parallel out to 3.91 Å, and opposed in all of the Mo–Mo pairs at 3.99 Å and in all at 5.59 Å. The spins form alternating (011) layers, 3.6 Å apart. In the usual tetragonal axes of the undistorted crystal, they are (101) layers. The pairs that O bridges at over 140° are Mo–O–Mo at 3.91 Å (180°), all parallel; and Mo–O–Mo at 3.99 Å (180°), all opposed.", "This is the lowest state found from eight collinear starts. The list's distances and energies, per Mo, are from rougher runs with fewer k-points, on the structure relaxed from parallel spins. With the two compared states relaxed and with the full k-points, this state lies 89 meV per Mo below parallel spins. The order that is lowest in the list ends 1.0 meV per Mo above this one. The list leaves out further states, from −11.8 up.", "This order drops a symmetry axis through the Mo ions, whose partly filled d level can then take a filling of its orbitals that parallel spins may have missed. So its difference from parallel spins may not be a coupling of the spins, and the order is in doubt.", "The electrons with a U may settle in several states, and this is the lowest that a search found in this cell. The orbitals with a U have less symmetry than the starting structure, and the atoms were free to follow.", "The crystal comes out as a metal with its U, which suits insulators: a U favours moments, and an order of charges or orbitals that would open a gap can be missed."]}}